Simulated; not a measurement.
{"formula": "Cs2CdPdCl6", "space_group": "I4/mmm", "property": "effective masses", "method": {"name": "r²SCAN+rVV10 without spin–orbit coupling or phonons, as the bare bands' conductivity masses, averaged over each edge's carriers at 300 K", "program": "The DFT code and BoltzTraP2 26.3.1"}, "notes": ["A carrier's mass is the harmonic mean over directions.", "The distance to the next band is the least at one k-point, among the states within 0.1 eV of the edge.", "Coordinates of k are in the reciprocal axes of the conventional cell."], "caution": "Some of these results are doubtful; see the notes after them.", "structure": {"cell": {"a": 7.165, "c": 10.937}, "sites": [["Cs", "4d", 0, 0.5, 0.25], ["Cd", "2a", 0, 0, 0], ["Pd", "2b", 0, 0, 0.5], ["Cl", "4e", 0, 0, 0.2213], ["Cl", "8h", 0.27, 0.27, 0]], "relaxed_in": "r²SCAN+rVV10", "starting_structure": "a calculated one from the Open Quantum Materials Database"}, "values": {"electron_mass_mₑ": 0.96, "electron_masses_by_direction_mₑ": {"in the ab plane": 1.5, "along c": 0.55}, "electron_density_of_states_mass_mₑ": 1.7, "effective_density_of_conduction_states_at_300_K_per_cm3": 5.4e+19, "conduction_bottom_at": "zone-boundary point k = (0.5, 0.5, 0.5)", "distance_to_the_next_conduction_band_eV": 3.73, "hole_mass_mₑ": 1.3, "hole_masses_by_direction_mₑ": {"in the ab plane": 1.8, "along c": 0.85}, "hole_density_of_states_mass_mₑ": 1.5, "effective_density_of_valence_states_at_300_K_per_cm3": 4.5e+19, "valence_top_at": "Γ", "distance_to_the_next_valence_band_eV": 0.66}, "ground_state": {"method": "r²SCAN+rVV10", "program": "dft", "energy_above_hull_meV_per_atom": 37, "magnetic_order": "none"}, "notes_on_the_results": {"notes": ["The gap of these bands, 0.73 eV, is well under HSE06's with spin–orbit coupling, 1.82, so their edges may be other states than the real ones, or have other shapes.", "The remaining notes are on the crystal's structure and ground state.", "In our tests on compounds of Rh, Ir, Pd, Pt or Au with oxygen or a halogen, so narrow a gap in r²SCAN+rVV10 was typically 45 to 65% narrower than HSE06's, which may itself be too wide."], "on_the_method": {"known_error": "These bands' gap is far from HSE06's, which our tests don't cover, and a light band's mass can then be off by a factor of two or more."}}, "run_times": {"this_property": ["r²SCAN+rVV10 single point with band energies (10 atoms, 75 k-points, bands at 27 k-points): 22 s on 4 vCPUs (Intel Xeon).", "r²SCAN+rVV10 single point with band energies, 4 runs (10 atoms, 75 k-points): from 9 s (bands at 217 k-points) to 17 s (bands at 155 k-points) on 16 vCPUs, summing to 52 s.", "BoltzTraP2, band interpolation and Boltzmann transport (10 atoms, 2 bands, 359 irreducible k-points): 4 s on 4 vCPUs (AMD EPYC).", "Together these used 16 vCPU-minutes."]}}